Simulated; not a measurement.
{"formula": "CsLiLa2O4", "space_group": "Cmcm", "property": "effective masses", "method": {"name": "r²SCAN without spin–orbit coupling or phonons, as the bare bands' conductivity masses, averaged over each edge's carriers at 300 K", "program": "The DFT code and BoltzTraP2 26.3.1", "known_error": "We have no test on bands as narrow as its holes', whose masses depend strongly on the functional, and whose real carriers often hop as small polarons, while in our tests the electrons' masses of 12 semiconductors were 8% off HSE06's."}, "notes": ["A carrier's mass is the harmonic mean over directions.", "The distance to the next band is the least at one k-point, among the states within 0.1 eV of the edge.", "Coordinates of k are in the reciprocal axes of the conventional cell.", "The remaining notes are on the crystal's structure and ground state.", "The gap in r²SCAN is typically 20 to 30% too narrow, by our tests."], "caution": "Some of these results are doubtful; see the notes after them.", "values": {"electron_mass_mₑ": 0.84, "electron_masses_by_direction_mₑ": {"along a": 0.49, "along b": 1.1, "along c": 1.6}, "electron_density_of_states_mass_mₑ": 0.93, "effective_density_of_conduction_states_at_300_K_per_cm3": 2.2e+19, "conduction_bottom_at": "zone-boundary point k = (0, 1, 0)", "distance_to_the_next_conduction_band_eV": 0.13, "hole_mass_mₑ": 5.1, "hole_masses_by_direction_mₑ": {"along c": 3.0, "along b": 7.0, "along a": 9.9}, "hole_density_of_states_mass_mₑ": 8.5, "effective_density_of_valence_states_at_300_K_per_cm3": 6.2e+20, "valence_top_at": "Γ", "distance_to_the_next_valence_band_eV": 0.0}, "structure": {"cell": {"a": 3.731, "b": 12.598, "c": 12.106}, "sites": [["Cs", "4c", 0, 0.0993, 0.25], ["Li", "4c", 0, 0.8155, 0.25], ["La", "8f", 0, 0.3665, 0.057], ["O", "4a", 0, 0, 0], ["O", "4c", 0, 0.389, 0.25], ["O", "8f", 0, 0.2458, 0.6002]], "relaxed_in": "r²SCAN", "starting_structure": "a calculated one from the Alexandria database"}, "ground_state": {"method": "r²SCAN", "program": "dft", "energy_above_hull_meV_per_atom": 0, "magnetic_order": "none"}, "notes_on_the_results": {"notes": ["A check of the slopes at some points suggests that the interpolation makes the holes about 9% too light."]}, "run_times": {"this_property": ["r²SCAN single point with band energies, 6 runs (16 atoms, 40 k-points): from 9 s (bands at 50 k-points) to 32 s (bands at 320 k-points) on 16 vCPUs, summing to 1.7 min.", "r²SCAN single point with band energies (16 atoms, 40 k-points, bands at 1 k-point): 7 s on 4 vCPUs (AMD EPYC).", "BoltzTraP2, band interpolation and Boltzmann transport (16 atoms, 8 bands, 791 irreducible k-points): 30 s on 4 vCPUs (AMD EPYC).", "Together these used 29 vCPU-minutes."]}}